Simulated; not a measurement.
{"formula": "Ag7PdF12", "space_group": "R-3", "property": "magnetic ground state among collinear orders", "method": {"name": "r²SCAN", "program": "dft", "known_error": "On oxides and halides that come out as metals without a U in our tests, it told rightly whether a magnet has a net moment or is an antiferromagnet in 25 of 44, and gave moments to 32 of 38 that have no magnetic order. Its competing phases and elements may have used any of our builds. Put on one zero, their energies agreed within 0.13 meV per atom in nine of ten, but about one magnetic run in fifty ended in another state."}, "notes": ["The moments are spins alone, and a site's is that within a sphere whose radius is about 0.4 of its atom's shortest bond.", "A label such as Ag2 counts that element's sites, in the structure's order.", "Without a U, r²SCAN can turn an insulating oxide or halide with moments into a metal.", "r²SCAN can give a metal moments that are too large, or that the real one lacks, and can choose the wrong order."], "caution": "Some of these results are doubtful; see the notes after them.", "values": {"magnetic_order": "ferromagnetic", "kind_of_order_is_decided_in_this_method": false, "net_moment_μB_per_formula_unit": 0.98, "magnetisation_T": 0.038, "site_moments_μB": {"Ag2": 0.11, "Pd": -0.03, "F2": 0.06}, "spin_polarisation_at_fermi_level_percent": -62, "list_of_orders": [{"order": "parallel spins", "energy_meV_per_magnetic_atom": 0}, {"order": "no moments", "energy_meV_per_magnetic_atom": 2.9}]}, "structure": {"cell": {"a": 12.529, "c": 6.579}, "sites": [["Ag", "3a", 0, 0, 0], ["Ag", "18f", 0.0092, 0.4338, 0.8221], ["Pd", "3b", 0, 0, 0.5], ["F", "18f", -0.0072, 0.1204, 0.3202], ["F", "18f", 0.0545, 0.6241, 0.7901]], "relaxed_in": "r²SCAN", "starting_structure": "a calculated one from the Alexandria database"}, "ground_state": {"method": "r²SCAN", "program": "dft", "energy_above_hull_meV_per_atom": 67}, "notes_on_the_results": {"notes": ["By their coarse meshes of k-points, the list's energies can be several meV off.", "The polarisation is averaged over about 0.1 eV, and is negative since it favours the minority spin.", "The magnetic order is undecided, since the lowest states are too close to rank with confidence. One of them has no moments, and the values are for another.", "This is the lowest state found from nine collinear starts. The list's distances and energies, per magnetic atom, are from rougher runs with fewer k-points, on the structure relaxed from parallel spins. With the full k-points, and relaxed only where that promised a gain, the best other state lies 2.8 meV per magnetic atom higher. The atoms that count as magnetic here are 6/7 of the Ag.", "The ground state's Fermi level lies about 0.3 eV below a gap of about 0.4 eV, with 1 hole between them for every 20 atoms. The majority spin has a gap of 0.74 eV, with the Fermi level within 0.05 eV of its lower edge."]}}